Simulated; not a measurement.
{"formula": "YMo2Fe2", "space_group": "I4/mmm", "property": "relaxed structure and formation energy", "method": {"name": "r²SCAN", "program": "dft", "known_error": "On magnetic metals in our tests, it missed measured formation enthalpies by 0.08 eV per atom and volumes by 2% on average. Its competing phases and elements may have used any of our builds. Put on one zero, their energies agreed within 0.13 meV per atom in nine of ten, but about one magnetic run in fifty ended in another state."}, "notes": ["A learned potential took the relaxation's first steps, and DFT finished it. No distortion of lower symmetry was looked for, except any that an order of spins or orbitals brings, so the crystal may be unstable against one.", "The hull is built from a list of measured and predicted phases of these elements, in the same method. Most of those were relaxed by a learned potential and then loosely by DFT, which in a few left the potential's cell as it was.", "In our tests the cohesive energies of 22 transition metals missed by 0.4 eV per atom on average, and a compound carries its elements' errors in proportion.", "The states at the Fermi level are averaged over about 0.1 eV.", "The formation energy is relative to hcp Y (ferromagnetic in r²SCAN, unlike the real metal; the moments lower that metal by about 40 meV per Y atom), bcc Mo and ferromagnetic bcc Fe.", "Our list of phases has no other structure of this formula, so none was compared.", "r²SCAN puts the magnetic metals Cr, Fe and Co too low in energy beside many of their compounds, so one that has been made can seem unstable, most of all where that element is among its competing phases. In our tests, the formation energies of CoSb, Co₂P, Zr₂Co, HfCo₂, FeGe, FeSi and Cr₃Si lay about 0.1 to 0.2 eV per atom above measured ones, but those of Pt's alloys with Cr or Fe (CrPt₃, FePt, FePt₃ and Fe₃Pt) lay about as far below.", "r²SCAN can give a metal moments that are too large, or that the real one lacks, and can choose the wrong order."], "values": {"formation_energy_eV_per_atom": 0.271, "energy_above_hull_meV_per_atom": 279, "cohesive_energy_eV_per_atom": 4.67, "band_gap_eV": 0.0, "states_at_fermi_level_per_eV_per_atom": 0.78, "unenhanced_sommerfeld_coefficient_mJ_per_K2_per_mol_of_atoms": 1.85, "density_g_per_cm3": 7.71, "volume_Å3_per_atom": 16.9, "magnetic_order": "antiferromagnetic", "kind_of_order_is_decided_in_this_method": true, "net_moment_μB_per_formula_unit": 0.0, "dimensions_of_bonding": 3, "is_polar": false, "nearest_neighbours_Å": {"Mo–Fe": 2.41, "Y–Fe": 3.18}, "neighbours": {"Y": "8 Fe at 3.18 Å and 8 Mo at 3.21 Å", "Mo": "4 Fe at 2.41 Å, 4 Mo at 2.94 Å and 4 Y at 3.21 Å [distorted cuboctahedron]", "Fe": "4 Mo at 2.41 Å, 1 Fe at 2.43 Å and 4 Y at 3.18 Å"}, "lowest_mixture_of_other_formulas": [{"formula": "Y6Fe23", "space_group": "Fm-3m", "share_of_atoms": 0.504, "formation_energy_eV_per_atom": -0.017, "structure_is_from": "the Materials Project"}, {"formula": "Mo", "share_of_atoms": 0.4}, {"formula": "Y", "share_of_atoms": 0.096}], "energy_above_that_mixture_meV_per_atom": 279}, "structure": {"cell": {"a": 4.153, "c": 9.798}, "sites": [["Y", "2a", 0, 0, 0], ["Mo", "4d", 0, 0.5, 0.25], ["Fe", "4e", 0, 0, 0.3757]], "relaxed_in": "r²SCAN", "before_relaxation": {"source": "a calculated one from the Alexandria database", "space_group": "I4/mmm", "cell": {"a": 4.178, "c": 9.729}, "sites": [["Y", "2a", 0, 0, 0], ["Mo", "4d", 0, 0.5, 0.25], ["Fe", "4e", 0, 0, 0.3745]]}}, "run_times": {"relaxation_and_ground_state": ["The learned potential PET-OMat, first guess at the structure, which DFT may not use (5 atoms): 8 s on 4 vCPUs (Intel Xeon).", "r²SCAN single point, 16 runs: from 4 s (5 atoms, 512 k-points, light settings) to 24 s (10 atoms, 256 k-points, spin-polarised, light settings) on 4 vCPUs (AMD EPYC), summing to 3.7 min.", "r²SCAN single point, 2 runs (10 atoms, 256 k-points, spin-polarised, light settings): 14 to 15 s each on 16 vCPUs.", "r²SCAN relaxation, 4 runs (5 atoms): from 8 s (512 k-points, 5 steps) to 29 s (400 k-points, spin-polarised, 8 steps) on 4 vCPUs (AMD EPYC), summing to 73 s.", "r²SCAN single point (5 atoms, 512 k-points, spin-polarised, light settings): 17 s on 4 vCPUs (AMD EPYC).", "r²SCAN single point with band energies (5 atoms, 1,125 k-points, bands at 284 k-points, spin-polarised): 25 s on 16 vCPUs (Intel Xeon).", "Together these used 36 vCPU-minutes."]}}